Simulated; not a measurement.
{"formula": "HfNiBC", "space_group": "P4/nmm", "property": "electric field gradients and quadrupole couplings", "method": {"name": "r²SCAN", "program": "our DFT code", "known_error": "In our tests on 74 crystals, 83 quadrupole couplings of various elements lay typically 10% from the measured ones, and within 25% four times in five, though small ones can be far off."}, "notes": ["The gradients are for atoms at rest. Vzz is the tensor's principal value of largest size. A coupling is the size of eQVzz/h, for the isotope's tabulated quadrupole moment Q (Stone, IAEA, INDC(NDS)-0833, 2021).", "Spin–orbit coupling is left out, which can move the gradients at and beside Hf. In our tests it moved some heavy elements' by next to nothing, and Bi's in Bi₂Se₃ by over half.", "The gradient at Ni is less sure than the known error says. In our repeats of gradients over 0.3 × 10²¹ V/m² that passed our other checks, our DFT code's and VASP's sizes differed by over a quarter at 17 of 48 sites of Ni and 12 of 44 of Ir, against 4% of all others."], "caution": "Some of these results are doubtful; see the notes after them.", "values": {"sites": {"Hf": {"Vzz_1e21_V_per_m2": -3.16, "asymmetry": 0.0, "isotope": "177Hf", "quadrupole_coupling_size_MHz": 258, "highest_NQR_line_MHz": 55.2}, "Ni": {"Vzz_1e21_V_per_m2": 2.84, "asymmetry": 0.0, "isotope": "61Ni", "quadrupole_coupling_size_MHz": 11.1, "highest_NQR_line_MHz": 5.57}, "B": {"Vzz_1e21_V_per_m2": -1.49, "asymmetry": 0.0, "Vzz_axis": "along c (towards a neighbouring C)", "isotope": "11B", "quadrupole_coupling_size_MHz": 1.46, "highest_NQR_line_MHz": 0.729}, "C": {"Vzz_1e21_V_per_m2": -1.85, "asymmetry": 0.0}}}, "structure": {"origin_choice": 2, "cell": {"a": 3.342, "c": 7.454}, "sites": [["Hf", "2c", 0.25, 0.25, 0.3422], ["Ni", "2a", 0.75, 0.25, 0], ["B", "2c", 0.25, 0.25, 0.8388], ["C", "2c", 0.25, 0.25, 0.6346]], "relaxed_in": "r²SCAN", "starting_structure": "a calculated one from the Alexandria database"}, "ground_state": {"method": "r²SCAN", "program": "our DFT code", "energy_above_hull_meV_per_atom": 32, "magnetic_order": "none"}, "notes_on_the_results": {"notes": ["By Löwdin's projections, B's p orbital along the axis of Vzz holds 0.97 electrons, and the two across it 0.89 each on average. These counts move charge from anions to cations, so they compare only between sites with like neighbours, and to about 0.03 electron. In our tests an imbalance of under 0.2 electron followed the gradient poorly.", "At Hf, Ni and C, a coarser mesh of k-points may change the gradient by up to a quarter, or by 0.04 × 10²¹ V/m² where it is small."]}, "run_times": {"this_property": ["Our DFT code, r²SCAN single point with electric field gradients (8 atoms, 4,624 k-points): 19 s on 16 vCPUs (Intel Xeon).", "Our DFT code, r²SCAN single point with electric field gradients (8 atoms, 2,250 k-points): 51 s on 4 vCPUs (AMD EPYC).", "Our DFT code, r²SCAN single point (8 atoms, 1,024 k-points): 23 s on 4 vCPUs (AMD EPYC).", "Together these used 10 vCPU-minutes."]}}